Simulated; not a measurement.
{"formula": "LuH2", "space_group": "Fm-3m", "property": "sound speeds, the Debye temperature, and rough estimates of the thermal conductivity", "method": {"name": "Christoffel's equation for sound, starting from the crystal as relaxed in PBEsol", "program": "dft", "run_in": "PBEsol", "by_quantity": ["Debye temperature, longitudinal speed of sound, transverse speed of sound: PBEsol, from the elastic constants"], "in_general": "The elastic constants, from strained cells in the ground state's own method, give the speeds and the Debye temperature. Cahill's model gives the conductivity of a glass, and Slack's formula a rough one for the crystal, with no scattering calculated and the anharmonicity guessed from Poisson's ratio. In our test on 51 measured crystals, with r²SCAN's elastic constants, Slack's was typically off by a factor of 2.6, either way. The ground state's own program gives the stresses. Our own scripts fit the elastic constants to them, and apply the published formulas."}, "structure": {"cell": {"a": 4.957}, "sites": [["Lu", "4a", 0, 0, 0], ["H", "8c", 0.25, 0.25, 0.25]], "relaxed_in": "PBEsol", "starting_structure": "a measured one from the Crystallography Open Database"}, "values": {"longitudinal_sound_speed_of_a_polycrystal_in_km/s": 4.33, "shear_sound_speed_of_a_polycrystal_in_km/s": 2.53, "Debye_mean_of_the_sound_speeds_in_km/s": 2.78, "highest_sound_speed_in_any_direction_in_km/s": 4.62, "lowest_sound_speed_in_any_direction_in_km/s": 2.06, "acoustic_impedance_of_a_polycrystal_in_MRayl": 41.7, "Debye_temperature_from_the_elastic_constants_in_K": 382, "least_lattice_thermal_conductivity_at_300_K_by_Cahill's_model_in_W/(m_K)": 1.01, "lattice_thermal_conductivity_at_300_K_by_Slack's_formula_in_W/(m_K)": null}, "notes_on_the_results": {"notes": ["Sound, from the elastic constants by the DFT code's PBEsol: in a polycrystal 4.33 km/s lengthwise and 2.53 in shear, from a bulk modulus of 98.3 GPa, a shear modulus of 61.7 GPa and a density of 9.65 g/cm³. Its acoustic impedance is 41.7 MRayl.", "The three waves' speeds in km/s are 3.98, 2.90 and 2.90 along a. Over all directions they range from 2.06 to 4.62.", "Debye temperature: 382 K, from a mean speed of 2.78 km/s, which is over the single crystal's directions and weights the slowest waves most.", "Cahill's model gives 1.01 W/(m K) at 300 K for the conductivity that its lattice would have as a glass, which is roughly the least that it could have.", "In PBEsol it is a metal, whose electrons carry and scatter heat, so Slack's estimate is left out."]}, "run_times": {"this_calculation": ["PBEsol relaxation in a fixed cell for the elastic constants, 2 runs (3 atoms, 21×21×21 k-mesh, 3 steps): 7 to 8 s each on 16 vCPUs (AMD EPYC)."]}}